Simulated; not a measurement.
{"molecule": "NbOBr", "what": "The cross section and rate for the ionisation of bromooxoniobium by electrons, with its polarisability, in the gas", "formula": "BrNbO", "about": "Each species is calculated as one molecule in vacuum, in its lowest form found. Molecules are chosen to fill series, and some have never been made.", "series": ["The ions of MOBr, in the gas", "The ions of Nb(O)X, in the gas", "The ions of NbOₙBr, in the gas", "The ions of NbOBrₙ, in the gas"], "method": {"structure": "The lowest form found of the neutral, a triplet, from starts that the learned potential OrbMol-v2 proposed. It was relaxed in ωB97X-D3(BJ), in PySCF.", "cross_section": "The binary-encounter-Bethe (BEB) model of Kim and Rudd (Phys. Rev. A 50, 3954), a formula with no fitted constant, on the binding and kinetic energies of Hartree–Fock orbitals from PySCF 2.15.1. Those are in def2-TZVP. The level with the largest share (85%) of the orbital that ωB97X-D3(BJ)'s ion lacks is moved to ωB97M-V's vertical ionisation energy, as is any that lies above that, and the others keep Hartree–Fock's energies, which are often too deep. The rates depend strongly on those levels, so they're rougher than the peak. It's the total over all the ions that a collision gives, but leaves out excitation followed by autoionisation. Orbitals of like energies are listed together. Atoms beyond Ne have that basis uncontracted, and SBKJC core potentials, after Huo and Kim (Chem. Phys. Lett. 319, 576). Ionisation from those cores is left out.", "on_G₀W₀'s_levels": "The same sum, on ωB97X-D3(BJ)'s orbitals in that basis, with their binding energies from PySCF's G₀W₀ (density-fitted, by analytic continuation), and with no level moved. Each estimates a band of the photoelectron spectrum, without spin–orbit coupling, though beyond about 20 eV a real band often breaks up into satellites. Levels that DFT puts deeper than 40 eV only keep DFT's energies, and are marked so. A level's make-up is Löwdin's, in the free atoms' orbitals. Each spin has levels of its own, which only roughly stand for the ion's multiplets.", "dipole_and_polarisability": "ωB97M-V without its VV10 term, in PySCF, with all electrons in x2c-TZVPPall and diffuse functions. The polarisability is the electronic part alone, from the dipole in small static fields."}, "checks_against_measurements": ["On 1 measured peak cross section of a transition metal's compound, BEB on Hartree–Fock's levels is off by 0.30 Å² (2.0%), but that is too few to judge. BEB on G₀W₀'s levels is off by 9.7%.", "The rates, and the cross sections away from the peak, aren't checked.", "On 23 measured first photoelectron bands of transition metals' compounds (mostly closed shells), G₀W₀ is off by a mean of 0.25 eV (2.6%) and at most 0.7 eV, which passes the limit of 5% that was set beforehand. Their deeper levels aren't checked.", "On 16 measured polarisabilities (of hydrides, halides, three metallocenes and OsO4), ωB97M-V is off by a mean of 0.31 Å³ (3.6%), which passes the limit of 6% that was set beforehand, as do its trends. It had no case like this one, so this counts as unchecked."], "vertical_ionisation_energy_eV": {"ωB97M-V": 7.97, "PBE0-D3(BJ)": 7.98, "r²SCAN-D4": 7.91, "B2GP-PLYP-D3(BJ)": 7.78, "CCSD(T)": 7.84}, "Hartree–Fock_orbitals_[binding_eV,kinetic_eV,electrons]": [[9.1, 34.0, 1], [9.7, 37.4, 1, "moved to the ionisation energy"], [11.1, 20.2, 2], [11.2, 17.4, 1], [11.8, 25.8, 1], [12.1, 28.7, 1], [12.2, 22.9, 1], [13.1, 49.9, 1], [13.5, 47.1, 1], [14.2, 56.9, 3], [14.5, 62.6, 1], [27.2, 14.2, 2], [31.6, 81.1, 1], [32.7, 83.4, 1], [44.5, 46.1, 2], [48.1, 45.5, 2], [48.7, 44.8, 2], [74.9, 30.9, 1], [77.3, 30.4, 1], [559.3, 794.6, 2]], "BEB_cross_section_Å²": {"8 eV": 0.00275, "10 eV": 0.283, "12 eV": 0.824, "15 eV": 2.43, "20 eV": 4.95, "30 eV": 7.85, "50 eV": 9.91, "70 eV": 10.3, "100 eV": 9.86, "200 eV": 7.76, "500 eV": 4.55, "1000 eV": 2.76}, "its_peak": {"eV": 68, "Å²": 10.3}, "BEB_rate_coefficient_for_Maxwellian_electrons_m³_per_s": {"kT = 2 eV": {"value": 4.8e-16, "with_the_methods'_highest_and_lowest_ionisation_energies": [4.8e-16, 5.1e-16]}, "kT = 3 eV": {"value": 3.3e-15, "with_the_methods'_highest_and_lowest_ionisation_energies": [3.3e-15, 3.4e-15]}, "kT = 5 eV": {"value": 1.8e-14, "with_the_methods'_highest_and_lowest_ionisation_energies": [1.8e-14, 1.9e-14]}, "kT = 10 eV": {"value": 8.3e-14, "with_the_methods'_highest_and_lowest_ionisation_energies": [8.3e-14, 8.4e-14]}}, "on_G₀W₀'s_levels": {"G₀W₀_levels_[binding_eV,kinetic_eV,electrons,make-up]": [[8.0, 34.2, 1, "65% Nb 4d, 24% Nb 5s"], [8.0, 41.9, 1, "77% Nb 4d"], [10.5, 22.6, 2, "88% Br 4p"], [10.6, 18.0, 1, "92% Br 4p"], [10.9, 20.7, 1, "78% Br 4p, 20% Nb 4d"], [11.4, 26.4, 2, "75% Br 4p"], [12.6, 63.2, 1, "69% O 2p, 20% Nb 4d"], [12.7, 56.9, 3, "71% O 2p, 24% Nb 4d"], [12.9, 50.0, 2, "60% O 2p, 24% Nb 4d"], [23.1, 14.5, 2, "92% Br 4s"], [27.2, 84.2, 2, "79% O 2s"], [40.7, 45.6, 2, "99% Nb 4p", "DFT's"], [42.6, 45.1, 3, "96% Nb 4p", "DFT's"], [43.3, 44.9, 1, "90% Nb 4p", "DFT's"], [67.1, 30.9, 2, "98% Nb 4s", "DFT's"], [523.1, 793.8, 2, "100% O 1s", "DFT's"]], "BEB_cross_section_Å²": {"8 eV": 0.00464, "10 eV": 0.413, "12 eV": 1.25, "15 eV": 3.25, "20 eV": 5.98, "30 eV": 9.13, "50 eV": 11.3, "70 eV": 11.6, "100 eV": 11.1, "200 eV": 8.64, "500 eV": 5.03, "1000 eV": 3.04}, "its_peak": {"eV": 66, "Å²": 11.6}, "BEB_rate_coefficient_for_Maxwellian_electrons_m³_per_s": {"kT = 2 eV": 6.8e-16, "kT = 3 eV": 4.4e-15, "kT = 5 eV": 2.3e-14, "kT = 10 eV": 9.9e-14}, "agreement": "Its first level, at 7.96 eV, is within 1% of ωB97M-V's vertical ionisation energy without its spin–orbit shift. Its peak is 13% above that on Hartree–Fock's levels, and its rate at kT = 3 eV is 33% above theirs."}, "in_ωB97M-V": {"dipole_moment_D": 4.6, "mean_polarisability_Å³": 11.6}, "atoms_in_ωB97X-D3(BJ)_Å": "Nb 0.000 0.000 0.000; O -0.264 -1.648 0.154; Br 1.966 0.996 1.107", "run_times": ["ωB97X-D3(BJ) relaxations of a neutral species, with its vibrations, and its single points in four functionals and with spin–orbit coupling, and its ions at that structure, its Hartree–Fock orbitals and its dipole in small fields, in PySCF (3 atoms): 840 s on 4 vCPUs (AMD EPYC).", "ωB97X-D3(BJ) single points of a neutral and its cation, with the neutral's Hartree–Fock orbitals and G0W0 levels, in PySCF (3 atoms): 59 s on 4 vCPUs (Intel Xeon)."]}